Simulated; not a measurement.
{"formula": "DyMn12", "space_group": "I-4m2", "property": "surface energy and work function", "of": {"face": "(1 0 1)", "terminations": ["Mn, with DyMn2 at 1.32 Å beneath it as cut", "Mn, with 2 Mn at 0.37 Å beneath it as cut"]}, "method": {"name": "r²SCAN on a slab", "program": "our DFT code", "known_error": "In our r²SCAN tests on four faces of Fe and Ni, work functions were 0.25 to 1.0 eV too low, and Fe's mean surface energy matched measurement; other magnets' are untested."}, "notes": ["The slab was started in the crystal's magnetic order, and no other was tried at the face.", "The surface stress is rough: in our test on one face of a metal, it went from 0.8 to 1.9 N/m with the mesh and the thickness.", "The moments are sizes, for each element's outermost atoms, however deep those lie. Each is within a sphere whose radius is about 0.4 of its atom's shortest bond, so a change in that bond at the face changes the value by that alone.", "The cut breaks 34.1 Mn–Mn (2.51 to 2.89 Å) and 14.9 Dy–Mn (3.13 to 3.44 Å) bonds per nm², for the two new faces together.", "The slab's two sides differ, so its energy and stress are their means, and any pair of numbers is in the order of the terminations.", "The slab is bare and stoichiometric. A learned potential (PET-OMat) chose its cut and starting positions, from which r²SCAN relaxed it, with its middle held. A reconstruction may have been missed, and no other thickness was tried.", "The remaining notes are on the crystal's structure and ground state.", "Dy is calculated as trivalent, with its 4f electrons held in the core, so their moment and levels are left out. Its PAW file is pslibrary's, regenerated with an added f projector that was set by agreement with VASP.", "r²SCAN can give a metal moments that are too large, or that the real one lacks, and can choose the wrong order.", "r²SCAN's large moments on Mn made several metals' volumes over 5% too large in our tests."], "caution": "The crystal's structure or ground state is in some doubt; see the notes after the results.", "structure": {"cell": {"a": 9.056, "c": 5.036}, "sites": [["Dy", "2a", 0, 0, 0], ["Mn", "8h", 0.2462, 0.7462, 0.25], ["Mn", "8i", 0.2243, 0, 0.5276], ["Mn", "8i", 0.3518, 0, 0.0363]], "relaxed_in": "r²SCAN", "starting_structure": "a measured one from the Crystallography Open Database", "slab": {"atoms": 78, "thickness_A": 13.2, "surface_cell": {"a": 9.06, "b": 10.36, "gamma": 90.0}}}, "values": {"mean_surface_energy_J_per_m2": 1.77, "work_function_eV": [3.79, 4.08], "mean_tensile_surface_stress_averaged_over_directions_N_per_m": 0.5, "outer_atoms_move_out_from_slab_middle_A": [{"Mn": -0.2}, {"Mn": -0.07}], "moment_within_spheres_of_topmost_atoms_μB": [{"Mn": 4.1}, {"Mn": 4.06}], "their_moment_within_spheres_in_the_crystal_μB": [{"Mn": 3.67}, {"Mn": 3.78}]}, "ground_state": {"method": "r²SCAN", "program": "our DFT code", "energy_above_hull_meV_per_atom": 12, "magnetic_order_without_4f_moments": "antiferromagnetic", "kind_of_order_is_decided_in_this_method": false}, "notes_on_the_results": {"notes": ["Another cut of this face gives 1.72 J/m², as the mean of its two sides.", "The remaining notes are on the crystal's structure and ground state.", "Its volume ends 18% larger than in the measured structure from which it began, which is beyond the usual error.", "The crystal's relaxation began in space group I4/mmm with 13 atoms in the primitive cell, and didn't keep that symmetry.", "The magnetic order is undecided, since the runs disagree on how the lowest states rank.", "Against the structure on which the magnetic orders were first compared, the lowest one's relaxation strains the crystal by up to 1.8% and shifts atoms by up to 0.19 Å."]}, "run_times": {"this_property": ["The learned potential PET-OMat, first guess at the structure, which DFT may not use (26 atoms): 9 s on 4 vCPUs (Intel Xeon).", "The learned potential PET-OMat, screening and relaxations of candidate slabs, 3 runs (at most 96 atoms): from 38 s (1 face) to 2.4 min (6 faces) on 16 vCPUs, summing to 4.2 min.", "Our DFT code, r²SCAN relaxation in a fixed cell, 4 runs (spin-polarised, cell with vacuum): from 10 min (52 atoms, 32 k-points, 6 steps) to 29 min (78 atoms, 16 k-points, 8 steps) on 16 vCPUs (Intel Xeon), summing to 69 min.", "Our DFT code, r²SCAN single point, 7 runs (spin-polarised): from 6.0 min (26 atoms, 528 k-points) to 15 min (52 atoms, 55 k-points, cell with vacuum) on 16 vCPUs, summing to 72 min.", "Together these used 39 vCPU-hours.", "These runs were for 4 cuts of its faces together."]}}